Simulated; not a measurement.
{"formula": "Hg3UBr6", "space_group": "Pnnm", "property": "magnetic ground state among collinear orders", "method": {"name": "r²SCAN+rVV10", "program": "dft", "known_error": "On compounds of Ce, Yb and the actinides in our tests, it told rightly whether a magnet has a net moment or is an antiferromagnet in 29 of 41, and gave moments to 30 of 43 that have no magnetic order. Its competing phases and elements may have used any of our builds. Put on one zero, their energies agreed within 0.13 meV per atom in nine of ten, but about one magnetic run in fifty ended in another state."}, "notes": ["The moments are spins alone, and a site's is that within a sphere whose radius is about 0.4 of its atom's shortest bond.", "A label such as Br1 counts that element's sites, in the structure's order.", "The values with spin–orbit coupling rest on a further run, with no atom moved and the spins started along c. All the others leave it out. A small change in an actinide's spin doesn't show that the coupling matters little.", "A partly filled 5f shell has several states in r²SCAN, and a calculation can end in one that is up to 0.1 eV per atom above the lowest, with another gap and another ranking of the magnetic orders.", "The moments on uranium are the spins alone, without the orbital moment, which opposes the spin and is usually as large or larger. The real moments on uranium, and their order, may be quite different, or they may vanish.", "The ground state's band edges weren't searched for again with spin–orbit coupling, so its gap with that may be too wide. The ground state's two gaps alone don't show whether spin–orbit coupling has inverted the bands.", "r²SCAN+rVV10 can give a metal moments that are too large, or that the real one lacks, and can choose the wrong order."], "caution": "Some of these results are doubtful; see the notes after them.", "values": {"magnetic_order": "antiferromagnetic", "kind_of_order_is_decided_in_this_method": false, "net_moment_μB_per_formula_unit": 0.0, "site_moments_μB": {"U": [1.21, -1.21], "Br1": [0.05, -0.05], "Br2": [0.04, -0.04]}, "with_spin_orbit": {"sizes_of_spin_moments_μB": {"U": 1.1}}, "without_it_on_the_same_k_points": {"sizes_of_spin_moments_μB": {"U": 1.21}}, "list_of_orders": [{"order": "the ground state's order (spins opposed in half of the U–U pairs at 7.76 Å)", "energy_meV_per_magnetic_atom": -2.7}, {"order": "spins opposed in all of the U–U pairs at 7.76 Å", "energy_meV_per_magnetic_atom": -0.9}, {"order": "parallel spins", "energy_meV_per_magnetic_atom": 0}, {"order": "no moments", "energy_meV_per_magnetic_atom": 677}]}, "structure": {"cell": {"a": 8.101, "b": 8.986, "c": 9.698}, "sites": [["Hg", "2a", 0, 0, 0], ["Hg", "4g", 0.3326, -0.0019, 0], ["U", "2b", 0, 0, 0.5], ["Br", "4g", 0.1899, 0.5948, 0], ["Br", "8h", 0.0717, 0.7984, 0.3023]], "relaxed_in": "r²SCAN+rVV10", "starting_structure": "a calculated one from the Alexandria database"}, "ground_state": {"method": "r²SCAN+rVV10", "program": "dft", "energy_above_hull_meV_per_atom": 68}, "notes_on_the_results": {"notes": ["By their coarse meshes of k-points, the list's energies can be several meV off.", "The magnetic order is undecided, since the lowest states are too close to rank with confidence. One of them has a net moment of 1.2 μB per formula unit, and the values are for another. Spins are opposed in half of the U–U pairs at 7.75 Å and in all at 8.10 Å. The spins form alternating (110) layers, 6.0 Å apart. With its spins parallel, the net moment is 1.17 μB per formula unit, which counts the spin outside the spheres too.", "This is the lowest state found from four collinear starts. The list's distances and energies, per U, are from rougher runs with fewer k-points, on the structure relaxed from parallel spins. With the two compared states relaxed and with the full k-points, this state lies 2.9 meV per U below parallel spins.", "r²SCAN puts the filled 5f levels of uranium too high and the empty ones too low, which can close a gap. Such salts are usually insulators, so the real crystal may well have a gap."]}}